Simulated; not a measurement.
{"material": "amorphous SiO₂/largely crystalline HfO₂ with an oxide layer of 75% Al and 25% Gd", "family": "dipole layers between amorphous silica and largely crystalline hafnia", "design": {"dopant": "Al", "codopant": "Gd", "share": 25}, "added_cations_1e14_per_cm2": {"Al": 5.44, "Gd": 1.81}, "method": "Learned potentials made this structure. NEP89 quenched the two films, and PET-MAD relaxed them, and then, with every mass set to 25 u, melted the middle of the stack at 5000 K, held it at 3200 K for 4.5 ps, cooled it to 1400 K in 9 ps and then to 100 K, and relaxed it. r²SCAN in VASP at 420 eV (PAW, Γ point, dipole correction) then relaxed it for up to 12 steps, towards 0.12 eV/Å. Atoms tagged 0 stayed where the potentials put them, and those tagged 2 moved as one body. A threshold shift is the vacuum step of a blank, which is the same stack with a layer of HfO₂, less this stack's. The learned potential is poor for open 4f shells, so it melted Y in place of Gd, and only the DFT relaxation tells the two apart. There Gd is trivalent, with its 4f electrons held in the core, so their levels are left out of the gap. Our DFT code has no PAW file of Eu, Gd or Yb with 4f in the core, so VASP calculated these cells. The undoped ones are our DFT code's.", "check_against_measurements": "This method missed its check: for six elements, differences between mean shifts were 0.32 V off, where 0.25 was allowed and predicting no change gives 0.44. That supports a large change's direction, and not its size. The other quantities are unchecked. Measured with Al alone, in other stacks: +40 mV for each 10¹⁴/cm² (Suarez-Segovia et al., IEEE Electron Device Letters), and +0.12 V for 0.56 nm of its oxide (Zheng et al., IEEE Transactions on Electron Devices, 2022). Measured with Gd alone, in other stacks: about −0.35 V from a cap of unknown dose, though +0.11 V without the gate's silicon overlayer (Caraveo-Frescas et al., Applied Physics Letters, 2012).", "limits": "There is no silicon channel, gate metal or fixed charge, and the layer was put at the interface by hand. The potentials have no explicit long-range electrostatics. PET-MAD's energies favour large dipoles more than r²SCAN's do, so it probably exaggerates differences between layers. The slab's free faces can set its gap. The melt's height is fixed by an assumed volume for each oxide, which the added thickness mostly repeats.", "note": "This is one small glass. Its step scatters from glass to glass by 0.6 to 1.2 V, depending on the layer, so only the mean of many is a prediction. A state's shares are of its weight inside VASP's PAW spheres, and another division would give other shares.", "zero_of_the_shifts": "The blank only adds HfO₂ to HfO₂, which should shift nothing, yet its vacuum step lies 0.26 ± 0.05 V from that of the stack with no layer, for an unknown cause. So the zero of these shifts is unsure by about that much, and those from the blank were mostly more negative than the measured ones. This layer's mean shift is negative from the blank and positive from the stack with no layer, so the calculation doesn't show which way it moves a threshold.", "threshold_shift_of_all_cells_V": {"mean": -0.094, "standard_error": 0.076, "cells": 127, "mean_from_the_stack_with_no_layer": 0.171}, "r2SCAN": {"vacuum_step_hafnia_less_silica_eV": -0.978, "slab_gap_eV": 3.972, "highest_filled_state_shares": {"O": 0.92, "Si": 0.0, "Hf": 0.08, "Al": 0.0, "Gd": 0.0}, "lowest_empty_state_shares": {"O": 0.27, "Si": 0.03, "Hf": 0.63, "Al": 0.05, "Gd": 0.03}, "threshold_shift_V": -0.63, "largest_force_left_eV_per_angstrom": 0.125, "dopants": {"Al": {"effective_coordination_number": 4.05, "oxygen_bond_angstrom": 1.804, "share_of_its_oxygens_on_Si": 0.37, "share_of_its_oxygens_on_Hf": 0.58}, "Gd": {"effective_coordination_number": 5.51, "oxygen_bond_angstrom": 2.287, "share_of_its_oxygens_on_Si": 0.64, "share_of_its_oxygens_on_Hf": 0.64}}, "Si_O_Si_bridges": 39, "oxygens_on_one_Si": 18, "O_O_bonds": 0}, "structure_from_the_learned_potentials": {"cell_angstrom": [10.5, 10.5, 29.0], "elements": "O O O Si O Si O Si O O O Si Si O Si O Si O O Si O O O Si Si O O O Si Si O Si O Si O Si O Si O Si O O Si O Si O O O O Si O O O O O O O O O O Si O Si O Si O O O O O Si O Hf Hf O Hf O O O O O O Hf O Hf Hf O Hf O Hf O O O O O Hf Hf Hf O O Hf O Hf O O O O Hf Hf O O O Hf O O O Hf O O Hf O O O Hf O O O O O O Hf O Hf O O O Hf O O Hf O O Hf O O O Al O O O Al O O Al Al O Gd O O O Gd O Al Al", "tags": "11101001101000111110100100000011100101010110010010110101001111001000111022211212212212111122111211121212112121212212112221222121211121221212122111111111111111111111", "positions_angstrom": [[2.537, 6.192, 10.353], [3.235, 8.54, 11.373], [4.347, 0.193, 9.972], [3.048, 6.274, 8.709], [8.383, 6.998, 10.633], [3.704, 4.766, 6.244], [3.866, 1.414, 7.754], [3.302, 10.283, 16.124], [5.425, 9.955, 12.317], [5.513, 8.206, 5.629], [7.512, 5.186, 12.335], [8.765, 9.824, 6.562], [5.03, 0.634, 8.571], [2.208, 0.648, 5.805], [5.939, 0.813, 13.047], [1.858, 0.533, 16.413], [5.643, 7.259, 9.279], [6.62, 7.842, 13.048], [8.556, 1.462, 10.061], [8.962, 6.721, 6.753], [5.52, 5.08, 13.946], [8.94, 5.704, 8.033], [10.147, 10.12, 5.717], [2.099, 7.331, 11.512], [7.987, 1.631, 8.548], [7.657, 6.452, 5.782], [0.04, 3.918, 9.19], [5.44, 9.821, 7.68], [5.764, 9.775, 6.073], [8.961, 4.293, 8.829], [6.944, 1.265, 16.852], [7.005, 7.571, 14.632], [2.595, 3.232, 10.18], [3.611, 1.467, 6.154], [2.461, 5.691, 5.641], [7.168, 4.904, 13.857], [8.666, 0.412, 7.752], [8.32, 0.722, 11.465], [1.766, 6.825, 7.888], [0.622, 10.446, 9.207], [6.324, 6.992, 7.827], [8.025, 4.376, 10.094], [3.208, 10.106, 10.972], [6.371, 1.542, 8.621], [6.106, 6.777, 6.221], [8.003, 9.534, 11.512], [8.414, 3.063, 7.899], [5.112, 5.533, 5.818], [0.799, 2.406, 11.55], [1.471, 6.856, 6.279], [6.062, 8.469, 10.281], [0.643, 1.543, 9.018], [4.819, 0.511, 5.477], [4.911, 2.029, 13.3], [8.879, 8.308, 7.158], [5.984, 5.971, 10.222], [3.632, 4.993, 7.864], [3.628, 3.132, 5.831], [1.694, 10.22, 10.392], [0.558, 7.748, 11.279], [6.497, 8.852, 11.784], [6.674, 0.388, 14.461], [1.202, 9.896, 6.224], [1.726, 8.403, 5.744], [7.476, 5.687, 10.842], [1.096, 9.805, 7.828], [4.09, 7.516, 8.908], [7.354, 10.024, 5.745], [6.998, 1.438, 12.007], [2.938, 0.627, 12.225], [1.038, 2.835, 9.954], [10.402, 6.494, 6.011], [4.06, 9.466, 23.089], [9.316, 9.461, 23.101], [5.206, 0.713, 23.523], [2.808, 9.441, 19.372], [1.628, 4.157, 19.782], [0.28, 2.461, 21.704], [9.445, 10.454, 16.291], [5.532, 5.965, 21.704], [5.202, 4.216, 23.518], [4.147, 7.854, 19.319], [4.056, 5.963, 23.088], [8.062, 2.461, 21.518], [2.296, 2.578, 15.954], [1.398, 0.713, 21.986], [2.984, 3.272, 17.663], [8.25, 5.952, 19.387], [9.409, 7.707, 18.673], [5.585, 4.464, 18.436], [0.283, 9.463, 21.706], [8.058, 5.965, 21.517], [1.643, 0.941, 19.526], [6.948, 4.428, 19.866], [9.447, 0.308, 19.11], [1.392, 7.712, 21.982], [4.417, 5.509, 15.506], [3.302, 2.527, 19.484], [6.949, 9.34, 17.594], [2.766, 0.718, 23.461], [0.9, 0.758, 12.798], [10.46, 7.708, 23.516], [2.857, 6.056, 19.346], [5.202, 7.714, 23.519], [3.011, 4.228, 14.963], [6.818, 0.334, 19.845], [8.02, 0.714, 23.479], [5.652, 7.695, 17.927], [4.057, 2.463, 23.091], [7.63, 3.507, 14.417], [2.805, 5.96, 21.499], [4.045, 1.23, 15.824], [1.394, 4.211, 21.983], [2.811, 9.474, 21.501], [0.524, 9.456, 13.908], [5.538, 9.466, 21.709], [5.682, 0.6, 18.313], [6.857, 6.095, 17.892], [2.763, 4.214, 23.457], [9.314, 2.459, 23.1], [0.277, 5.96, 21.7], [4.226, 6.091, 17.583], [8.017, 7.714, 23.474], [6.648, 4.214, 22.0], [10.459, 4.21, 23.518], [4.144, 4.495, 19.792], [2.81, 2.461, 21.5], [1.592, 2.076, 14.047], [2.763, 7.715, 23.451], [1.238, 9.245, 18.051], [8.217, 9.367, 19.42], [0.562, 2.745, 17.248], [9.312, 5.959, 23.1], [5.266, 2.502, 18.606], [8.016, 4.212, 23.474], [8.066, 9.471, 21.518], [0.354, 0.714, 17.876], [10.464, 0.71, 23.521], [1.667, 7.664, 19.907], [6.652, 0.714, 22.003], [2.168, 7.043, 13.164], [5.536, 2.463, 21.71], [6.647, 7.714, 22.001], [0.482, 7.841, 15.886], [4.067, 0.573, 19.598], [9.474, 0.77, 12.543], [0.506, 7.606, 17.81], [5.712, 7.473, 15.664], [8.105, 8.726, 15.105], [3.074, 9.062, 15.107], [7.624, 10.35, 16.023], [1.339, 5.972, 17.889], [4.146, 9.67, 17.438], [0.628, 4.272, 18.294], [1.705, 8.188, 14.442], [7.799, 6.173, 14.695], [6.009, 2.462, 15.291], [9.526, 4.747, 18.663], [6.871, 7.752, 19.796], [9.84, 9.652, 9.744], [3.031, 2.908, 12.304], [5.5, 4.199, 16.424], [9.517, 8.279, 10.719], [9.891, 9.102, 15.256]]}, "structure_after_r2SCAN": {"cell_angstrom": [10.5, 10.5, 29.0], "elements": "O O O Si O Si O Si O O O Si Si O Si O Si O O Si O O O Si Si O O O Si Si O Si O Si O Si O Si O Si O O Si O Si O O O O Si O O O O O O O O O O Si O Si O Si O O O O O Si O Hf Hf O Hf O O O O O O Hf O Hf Hf O Hf O Hf O O O O O Hf Hf Hf O O Hf O Hf O O O O Hf Hf O O O Hf O O O Hf O O Hf O O O Hf O O O O O O Hf O Hf O O O Hf O O Hf O O Hf O O O Al O O O Al O O Al Al O Gd O O O Gd O Al Al", "tags": "11101001101000111110100100000011100101010110010010110101001111001000111022211212212212111122111211121212112121212212112221222121211121221212122111111111111111111111", "positions_angstrom": [[2.548, 6.216, 10.366], [3.222, 8.592, 11.35], [4.312, 0.223, 9.953], [3.048, 6.274, 8.709], [8.414, 7.106, 10.454], [3.704, 4.766, 6.244], [3.866, 1.414, 7.754], [3.153, 10.555, 15.903], [5.37, 10.054, 12.207], [5.513, 8.206, 5.629], [7.741, 5.44, 12.312], [8.765, 9.824, 6.562], [5.03, 0.634, 8.571], [2.208, 0.648, 5.805], [5.857, 0.952, 12.887], [1.75, 0.849, 16.262], [5.65, 7.299, 9.266], [6.593, 7.943, 12.907], [8.624, 1.528, 10.031], [8.962, 6.721, 6.753], [5.57, 5.318, 13.74], [8.94, 5.704, 8.033], [10.147, 10.12, 5.717], [2.103, 7.376, 11.501], [7.987, 1.631, 8.548], [7.657, 6.452, 5.782], [0.04, 3.918, 9.19], [5.44, 9.821, 7.68], [5.764, 9.775, 6.073], [8.961, 4.293, 8.829], [6.849, 1.543, 16.645], [6.926, 7.768, 14.507], [2.61, 3.336, 10.091], [3.611, 1.467, 6.154], [2.461, 5.691, 5.641], [7.232, 5.136, 13.782], [8.666, 0.412, 7.752], [8.312, 0.829, 11.438], [1.766, 6.825, 7.888], [0.661, 10.505, 9.188], [6.324, 6.992, 7.827], [8.021, 4.426, 10.091], [3.208, 10.177, 11.01], [6.371, 1.542, 8.621], [6.106, 6.777, 6.221], [7.993, 9.644, 11.461], [8.414, 3.063, 7.899], [5.112, 5.533, 5.818], [0.791, 2.426, 11.413], [1.471, 6.856, 6.279], [6.075, 8.571, 10.179], [0.748, 1.581, 8.895], [4.819, 0.511, 5.477], [4.872, 2.204, 13.094], [8.879, 8.308, 7.158], [6.011, 6.055, 10.262], [3.632, 4.993, 7.864], [3.628, 3.132, 5.831], [1.674, 10.316, 10.441], [0.562, 7.78, 11.252], [6.478, 8.976, 11.678], [6.562, 0.574, 14.308], [1.202, 9.896, 6.224], [1.726, 8.403, 5.744], [7.545, 5.797, 10.789], [1.096, 9.805, 7.828], [4.09, 7.516, 8.908], [7.354, 10.024, 5.745], [6.934, 1.528, 11.843], [2.928, 0.697, 12.251], [1.086, 2.867, 9.852], [10.402, 6.494, 6.011], [3.808, 9.777, 22.743], [9.064, 9.772, 22.755], [4.954, 1.024, 23.177], [2.598, 9.752, 19.068], [1.402, 4.427, 19.466], [0.028, 2.772, 21.358], [9.328, 10.709, 16.051], [5.28, 6.276, 21.358], [4.95, 4.527, 23.172], [3.87, 8.108, 19.039], [3.804, 6.274, 22.742], [7.81, 2.772, 21.172], [2.156, 2.849, 15.732], [1.145, 1.024, 21.64], [2.846, 3.664, 17.364], [8.009, 6.254, 19.073], [9.167, 8.008, 18.457], [5.351, 4.76, 18.149], [0.031, 9.774, 21.36], [7.805, 6.276, 21.171], [1.404, 1.246, 19.273], [6.712, 4.732, 19.557], [9.213, 0.592, 18.82], [1.14, 8.023, 21.636], [4.307, 5.764, 15.177], [3.085, 2.842, 19.18], [6.74, 9.616, 17.303], [2.514, 1.029, 23.116], [0.859, 0.861, 12.668], [10.207, 8.018, 23.17], [2.642, 6.318, 19.018], [4.95, 8.024, 23.174], [3.041, 4.329, 14.571], [6.56, 0.634, 19.527], [7.768, 1.024, 23.134], [5.404, 7.988, 17.665], [3.805, 2.774, 22.745], [7.66, 3.728, 14.337], [2.553, 6.271, 21.154], [3.948, 1.482, 15.669], [1.141, 4.522, 21.638], [2.559, 9.785, 21.155], [0.398, 9.553, 13.705], [5.285, 9.777, 21.363], [5.465, 0.914, 17.986], [6.613, 6.401, 17.618], [2.51, 4.525, 23.111], [9.062, 2.77, 22.755], [0.025, 6.271, 21.355], [4.002, 6.382, 17.245], [7.765, 8.025, 23.128], [6.396, 4.525, 21.654], [10.207, 4.521, 23.173], [3.917, 4.789, 19.511], [2.558, 2.772, 21.154], [1.5, 2.215, 13.896], [2.511, 8.026, 23.106], [1.009, 9.586, 17.809], [7.967, 9.672, 19.113], [0.406, 3.039, 16.976], [9.059, 6.27, 22.754], [5.054, 2.804, 18.291], [7.764, 4.523, 23.128], [7.814, 9.782, 21.172], [0.143, 1.016, 17.628], [10.211, 1.021, 23.175], [1.37, 7.926, 19.52], [6.4, 1.025, 21.658], [2.168, 7.119, 13.17], [5.284, 2.774, 21.364], [6.395, 8.025, 21.655], [0.354, 8.074, 15.752], [3.821, 0.888, 19.237], [9.408, 0.935, 12.561], [0.336, 7.895, 17.733], [5.556, 7.703, 15.42], [7.988, 8.953, 14.95], [2.896, 9.346, 14.89], [7.501, 10.601, 15.822], [1.116, 6.228, 17.617], [3.976, 9.887, 17.195], [0.385, 4.571, 17.995], [1.566, 8.336, 14.343], [7.761, 6.402, 14.683], [5.913, 2.747, 15.08], [9.29, 5.041, 18.388], [6.603, 8.069, 19.486], [9.871, 9.748, 9.752], [2.976, 3.108, 12.268], [5.391, 4.534, 16.16], [9.545, 8.356, 10.674], [9.764, 9.306, 15.075]]}, "run_times": ["melt and quench of 2 cells with the learned potential PET-MAD, 64 runs (164 atoms): 2,095 to 5,584 s each on 4 vCPUs (AMD EPYC, Intel Xeon).", "r²SCAN relaxation in VASP, 128 runs (164 atoms): 663 to 18,390 s each on 16 vCPUs (AMD EPYC, Intel Xeon).", "HSE06 single point in VASP, 4 runs (164 atoms): 1,049 to 1,639 s each on 16 vCPUs (AMD EPYC, Intel Xeon)."]}